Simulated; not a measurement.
{"formula": "AgIrAsO6", "space_group": "P-31c", "property": "phonon spectrum", "method": {"name": "harmonic phonons by finite displacements in r²SCAN", "program": "The DFT code for the forces and phonopy 4.13 for the interpolation, with our own scripts for the force constants and sums", "known_error": "In our tests on crystals that r²SCAN makes magnetic metals, the highest optical frequency at Γ, without any longitudinal shift, was typically 4% from the measured one and at worst 19% (12 crystals), but it gave a stable ferromagnet (hcp Co) a large imaginary mode in two programs."}, "notes": ["The force constants are from frozen waves at 6 distinct wavevectors, on a superlattice that is at least 10 Å across. One 10.5 Å across wasn't run, since it might have passed our limits on one calculation's memory, time or number of runs.", "The k-mesh stands for a supercell 36 Å across, and not the 48 or more that we aim at in a metal, to keep within our limits on one calculation's memory and time. The softest waves were calculated again with more k-points.", "Its magnetic state has less symmetry than its space group, as has any distortion that comes with it, which can split modes, and where it makes two kinds of one named point, the softer is listed.", "The electrons are smeared by 0.15 eV, which weakens any anomaly that comes from the Fermi surface.", "The sums over the modes are given whether or not the crystal survives to each temperature, and leave out anharmonicity, thermal expansion, the electrons' part and the spins' part.", "The k-points can move a metal's low modes far: in our tests a denser mesh raised one by half in one metal, and made a large imaginary one real in another.", "The spectrum is that of this magnetic state, and weak moments that the real metal lacks could hide an instability.", "An instability that the Fermi surface causes between the calculated wavevectors could be missed, as could a weak one to a uniform strain.", "The Debye temperature is that of a Debye spectrum with the same mean frequency, and can lie far from the usual one, which rests on the sound waves.", "The values leave out spin–orbit coupling.", "The remaining notes are on the crystal's structure and ground state.", "Without a U, r²SCAN can turn an insulating oxide or halide with moments into a metal.", "The magnetic orders were compared without spin–orbit coupling, which is strong on Ir, and can change which is lowest.", "r²SCAN can give a metal moments that are too large, or that the real one lacks, and can choose the wrong order."], "caution": "Some of these results are doubtful; see the notes after them.", "structure": {"cell": {"a": 5.037, "c": 9.64}, "sites": [["Ag", "2b", 0, 0, 0], ["Ir", "2c", "1/3", "2/3", 0.25], ["As", "2d", "2/3", "1/3", 0.25], ["O", "12i", 0.0126, 0.3812, 0.6422]], "relaxed_in": "r²SCAN", "starting_structure": "a calculated one from the Alexandria database"}, "values": {"has_imaginary_modes": false, "highest_frequency_cm-1": 695, "optical_frequencies_at_gamma_cm-1": [30, 34, 75, 94, 94, 107, 112, 126, 137, 141, 147, 222, 228, 234, 242, 282, 282, 293, 310, 310, 313, 317, 319, 321, 323, 326, 335, 449, 449, 457, 465, 478, 490, 498, 500, 504, 512, 567, 573, 588, 589, 612, 613, 645, 654, 662, 666, 684, 686, 687, 690], "frequencies_at_zone_boundary_cm-1": {"A": [19, 19, 23, 23, 51, 51, 98, 98, 117, 117, 126, 126, 143, 143, 227, 227, 234, 234, 281, 281, 303, 303, 312, 312, 318, 318, 323, 323, 330, 330, 449, 449, 463, 463, 491, 491, 496, 496, 504, 504, 575, 575, 579, 579, 612, 612, 651, 651, 675, 675, 676, 676, 689, 689], "M": [69, 72, 75, 83, 89, 93, 99, 100, 111, 124, 126, 148, 182, 189, 227, 228, 231, 241, 244, 262, 264, 273, 274, 284, 289, 305, 333, 338, 357, 374, 462, 466, 468, 480, 486, 490, 506, 520, 521, 525, 554, 579, 584, 589, 605, 606, 608, 635, 657, 673, 679, 680, 690, 695], "L": [71, 71, 78, 78, 91, 91, 104, 104, 117, 117, 136, 136, 185, 185, 225, 225, 240, 240, 248, 248, 272, 272, 284, 284, 296, 296, 335, 335, 366, 366, 465, 465, 475, 475, 490, 490, 512, 512, 524, 524, 564, 564, 589, 589, 606, 606, 616, 616, 671, 671, 684, 684, 687, 687]}, "dispersion_cm-1": {"(ζ, 0, 0)": {"ζ = 0": [0, 0, 0, 30, 34, 75, 94, 94, 107, 112, 126, 137, 141, 147, 222, 228, 234, 242, 282, 282, 293, 310, 310, 313, 317, 319, 321, 323, 326, 335, 449, 449, 457, 465, 478, 490, 498, 500, 505, 512, 567, 573, 588, 589, 612, 613, 645, 654, 662, 666, 684, 686, 687, 690], "ζ = 1/4*": [41, 51, 63, 70, 82, 89, 103, 107, 113, 120, 130, 135, 142, 149, 223, 227, 237, 238, 260, 269, 278, 289, 297, 299, 302, 307, 333, 339, 340, 348, 447, 450, 461, 470, 492, 495, 500, 504, 506, 513, 563, 573, 575, 586, 608, 609, 625, 646, 663, 676, 677, 683, 686, 694], "ζ = 1/2": [70, 73, 80, 81, 86, 91, 99, 105, 110, 119, 125, 151, 178, 185, 218, 230, 233, 237, 238, 257, 262, 270, 277, 285, 292, 303, 340, 343, 350, 362, 435, 446, 469, 479, 480, 488, 506, 513, 514, 533, 557, 575, 579, 593, 599, 605, 606, 632, 653, 674, 680, 680, 690, 694]}, "(ζ, ζ, 0)": {"ζ = 0": [0, 0, 0, 30, 34, 75, 94, 94, 107, 112, 126, 137, 141, 147, 222, 228, 234, 242, 282, 282, 293, 310, 310, 313, 317, 319, 321, 323, 326, 335, 449, 449, 457, 465, 478, 490, 498, 500, 505, 512, 567, 573, 588, 589, 612, 613, 645, 654, 662, 666, 684, 686, 687, 690], "ζ = 1/3*": [82, 82, 87, 90, 98, 99, 107, 108, 112, 113, 130, 131, 192, 196, 215, 217, 221, 229, 255, 255, 264, 266, 286, 288, 304, 305, 318, 321, 364, 375, 440, 446, 475, 479, 485, 493, 507, 509, 526, 526, 563, 571, 579, 587, 599, 601, 615, 617, 665, 668, 683, 687, 689, 690], "ζ = 1/2": [70, 73, 80, 81, 86, 91, 99, 105, 110, 119, 125, 151, 178, 185, 218, 230, 233, 237, 238, 257, 262, 270, 277, 285, 292, 303, 340, 343, 350, 362, 435, 446, 469, 479, 480, 488, 506, 513, 514, 533, 557, 575, 579, 593, 599, 605, 606, 632, 653, 674, 680, 680, 690, 694]}, "(0, 0, ζ)": {"ζ = 0": [0, 0, 0, 30, 34, 75, 94, 94, 107, 112, 126, 137, 141, 147, 222, 228, 234, 242, 282, 282, 293, 310, 310, 313, 317, 319, 321, 323, 326, 335, 449, 449, 457, 465, 478, 490, 498, 500, 505, 512, 567, 573, 588, 589, 612, 613, 645, 654, 662, 666, 684, 686, 687, 690], "ζ = 1/4*": [9, 12, 25, 28, 31, 68, 96, 97, 110, 116, 124, 134, 141, 146, 223, 229, 232, 239, 281, 281, 297, 308, 311, 312, 318, 319, 322, 324, 326, 334, 449, 449, 459, 465, 482, 491, 498, 500, 502, 510, 569, 575, 584, 585, 612, 613, 647, 654, 666, 668, 681, 683, 688, 689], "ζ = 1/2": [19, 19, 23, 23, 51, 51, 98, 98, 117, 117, 126, 126, 143, 143, 227, 227, 234, 234, 281, 281, 303, 303, 312, 312, 318, 318, 323, 323, 330, 330, 449, 449, 463, 463, 491, 491, 496, 496, 504, 504, 575, 575, 579, 579, 612, 612, 651, 651, 675, 675, 676, 676, 689, 689]}}, "density_of_states": {"bin_width_cm-1": 40, "percent_of_modes": [1, 6, 12, 6, 2, 6, 8, 8, 6, 1, 0, 7, 10, 2, 7, 6, 5, 6]}, "mean_frequency_cm-1": 366, "mean_frequency_by_element_cm-1": {"Ag": 109, "Ir": 190, "As": 262, "O": 455}, "debye_temperature_of_the_mean_frequency_K": 701, "widest_gap_cm-1": 55, "branch_groups": [{"branches": 14, "range_cm-1": [0, 197], "kinetic_energy_percent": {"Ag": 41, "Ir": 30, "As": 15, "O": 14}}, {"branches": 16, "range_cm-1": [210, 379], "kinetic_energy_percent": {"O": 71, "As": 20}}, {"branches": 10, "range_cm-1": [434, 533], "kinetic_energy_percent": {"O": 93}}, {"branches": 14, "range_cm-1": [554, 695], "kinetic_energy_percent": {"O": 95}}], "zero_point_energy_meV_per_atom": 68.0, "vibrational_free_energy_meV_per_atom": {"50 K": 68, "100 K": 66, "200 K": 56, "298 K": 39, "600 K": -49, "1000 K": -220}, "vibrational_entropy_J_per_K_mol_atoms": {"50 K": 1.8, "100 K": 5.6, "200 K": 13.2, "298 K": 20.0, "600 K": 34.8, "1000 K": 46.9}, "isochoric_heat_capacity_J_per_K_mol_atoms": {"50 K": 3.5, "100 K": 7.8, "200 K": 14.7, "298 K": 18.8, "600 K": 23.0, "1000 K": 24.2}, "isochoric_specific_heat_at_298_K_J_per_g_K": 0.358, "mean_on_site_force_constant_N_per_m": {"Ag": 87, "Ir": 680, "As": 387, "O": 223}, "rms_displacement_along_one_axis_at_298_K_Å": null, "rms_displacement_along_one_axis_at_0_K_Å": null, "rms_displacement_by_axis_at_298_K_Å": null}, "ground_state": {"method": "r²SCAN", "program": "dft", "energy_above_hull_meV_per_atom": 47, "magnetic_order": "antiferromagnetic"}, "notes_on_the_results": {"notes": ["No mode is imaginary at the wavevectors that were calculated. Between them the interpolation dips to 5i cm⁻¹ in a few modes, which is probably its own error.", "The zone's boundary is listed only where a wave doubles the cell. The softest mode there has 45% of its kinetic energy on Ir, 23% on O, 17% on As and 15% on Ag, and moves the atoms mostly perpendicular to c.", "The displacements are unsettled and may be far off, and the sums at 50 to 200 K are less sure than the rest, since they rest on the longest waves, which the interpolation makes too soft.", "It's calculated as a metal, without LO–TO splitting, so if the real crystal has a gap, the top of each band of modes may be too low.", "The forces are those of its calculated antiferromagnetic order at 0 K.", "The dispersion's lines are in the reciprocal axes of the conventional cell, and run from Γ up to the wave that doubles the primitive cell. A point with * is interpolated, which is least sure for the lowest branches, and can make a real mode imaginary. The moments make some equivalent directions unlike. Each line is only one of those, and its indices don't say which. Here the interpolation may well make the lowest modes too soft.", "The remaining notes are on the crystal's structure and ground state.", "In its magnetic order, a distortion strains the crystal by up to 1.1% and shifts atoms by up to 0.03 Å, which is averaged out in the structure that is given."]}, "run_times": {"this_property": ["r²SCAN single point, 149 runs (spin-polarised): from 31 s (36 atoms, 120 k-points) to 4.6 min (72 atoms, 120 k-points) on 16 vCPUs (AMD EPYC), summing to 4.8 h.", "phonopy, phonon spectrum and thermal properties from given force constants (18 atoms): 3 s on 4 vCPUs (Intel Xeon).", "phonopy, phonon density of states from given force constants (18 atoms): 3 s on 4 vCPUs (Intel Xeon).", "phonopy, phonon dispersion from given force constants (18 atoms): 2 s on 4 vCPUs (Intel Xeon).", "Together these used 76 vCPU-hours."]}}